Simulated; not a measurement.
{"formula": "Tl3Y3TiS8", "space_group": "R-3m", "property": "Bader charges", "method": {"name": "r²SCAN+rVV10, with Bader's analysis of the density", "program": "our DFT code", "known_error": "In our tests on over 100 crystals, our DFT code's and VASP's mean charges of an element differed by 0.01 e in the median, and by about 0.3 e at most, in perchlorates, where our DFT code's match a calculation with all the electrons."}, "notes": ["Sites are numbered by element in the order of the structure's list, and are given only where an element's atoms differ by 0.05 e or more.", "A Bader charge is not an oxidation state: in a salt it's usually smaller, and in an alloy it also counts how the atoms share the space.", "Our own script averages the atoms' charges, and gives any maximum of the density on a bond between two like atoms of a non-metal or metalloid to those atoms.", "The values leave out spin–orbit coupling.", "The remaining notes are on the crystal's structure and ground state.", "Without spin–orbit coupling, a narrow gap in r²SCAN+rVV10 of a compound of Sb, Te, Hg or Tl can be too wide as well as too narrow."], "structure": {"cell": {"a": 7.756, "c": 22.466}, "sites": [["Tl", "9d", 0.5, 0, 0.5], ["Y", "9e", 0.5, 0, 0], ["Ti", "3a", 0, 0, 0], ["S", "6c", 0, 0, 0.2661], ["S", "18h", 0.1525, 0.8475, 0.0631]], "relaxed_in": "r²SCAN+rVV10", "starting_structure": "a calculated one from the Alexandria database"}, "values": {"mean_charges_e": {"Tl": 0.65, "Y": 2.01, "Ti": 1.91, "S": -1.23}, "charges_of_unlike_sites_e": {"S1": -1.31, "S2": -1.21}, "mean_basin_volumes_Å3": {"Tl": 29.8, "Y": 14.3, "Ti": 9.3, "S": 29.7}}, "ground_state": {"method": "r²SCAN+rVV10", "program": "our DFT code", "energy_above_hull_meV_per_atom": 40, "magnetic_order": "none"}, "notes_on_the_results": {"notes": ["The basins leave out 3% of the cell, where the density is under 0.001 electrons per bohr³."]}, "run_times": {"this_property": ["Our DFT code, r²SCAN+rVV10 single point with Bader charges (15 atoms, 100 k-points): 49 s on 4 vCPUs (Intel Xeon)."]}}